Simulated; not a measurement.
{"title": "A matched pair for the selective deposition of Ru: Ru(EtCp)₂, with aniline as the inhibitor, on oxidised Co and on SiOCH", "precursor": "Ru(EtCp)₂ [bis(ethylcyclopentadienyl)ruthenium]", "inhibitor": "aniline", "co-reactant": "H₂ [hydrogen]", "series": ["Selective deposition: Ru(EtCp)₂ [bis(ethylcyclopentadienyl)ruthenium], after aniline, on two surfaces. The first is each member in turn, and the second is methylated amorphous SiO₂ (a model of SiOCH), with 2.8 Si–CH₃ and 1.4 OH per nm²", "Selective deposition: Ru(EtCp)₂ [bis(ethylcyclopentadienyl)ruthenium], after each inhibitor, on two surfaces. The first is wurtzite CoO(0001) with 5.7 bridging OH per nm² (a model of cobalt's native oxide), and the second is methylated amorphous SiO₂ (a model of SiOCH), with 2.8 Si–CH₃ and 1.4 OH per nm²"], "method": "Plane-wave PAW DFT, on periodic slabs. Learned potentials quenched any glass and proposed the poses and paths, and r²SCAN+rVV10 refined the lowest, so it gives the structures, bond lengths and charges. The other functionals' energies are single points on those structures, with hybrids only where the slab has a gap. A lower pose or path may exist, and only a few sorts of first reaction were searched. On a layer those were up to three sorts at what is left of the surface, and one attack on the inhibitor.", "known_errors": "Such calculations failed our test of whether they predict a measured selectivity. A kinetic rule, which we fixed beforehand, turned their energies into a call of growth on one surface, on the other, or with no selectivity. It was right for 22 of 50 published cases (44%), where always saying “no selectivity” is right for 25. Of the 25 selective cases it got 6 and had 3 backwards, and it called 9 of the other 25 selective. Where all the functionals agreed it was right for 19 of 38. On 24 further cases it got 11, as does that same guess. This tests the slabs, the energies and that rule together, and says nothing of any one energy's accuracy. The simpler comparisons of rates that are given here weren't tested themselves, and neither they nor the methods' agreement should be read as a forecast of whether or where a film grows. Each surface is one small, ideal patch, which is taken to stay as it is. A rate is that of the most reactive site that was found, however scarce, so a face with few such sites can seem as reactive as one with many. Steps, grain boundaries, dirt, later reactions, the precursor's decomposition in the gas and the growth of nuclei are left out, so a ratio of first steps' rates isn't a film's selectivity. This method's transition states missed our check against measurements: r²SCAN+rVV10 put 18 of 19, mostly of small molecules on silicon and metals, lower against the gas than experiments do, and was off by 0.38 eV on average (76% of their mean size, or 3.7 decades in a rate at 250 °C), and rev-vdW-DF2 by 0.30 eV (59%). A second check judged r²SCAN+rVV10's mean errors by pass marks that we fixed beforehand. Its measurements are mostly of small molecules, and its desorptions mostly of weakly bound ones, near 200 K. The 55 free-energy barriers to desorption from metals were 22% off, mostly too high, which passes, but is no better than guessing one value for all (rev-vdW-DF2 was 30% off, mostly too low, and misses). Without Au and Ag r²SCAN+rVV10's error is 32%, which would miss. The 31 on bare oxides and graphite were 18% off, which passes (rev-vdW-DF2 was 29% off, and misses). The 20 prefactors of desorption were 1.5 decades off, mostly too high, which only just passes, but is no better than guessing one value for all. The 16 free-energy barriers to a first reaction on metals were 26% off, mostly too low, which misses (rev-vdW-DF2 was 26% off, mostly too low, and misses). The 14 free-energy barriers to a layer's decomposition on metals were 51% off, mostly too high, which misses, and is no better than guessing one value for all (rev-vdW-DF2 was 50% off, and misses). The worst was four times too high, in a perfect layer that left its fragments no free site, and 3 more layers gave no value. The 10 chances that a precursor reacts at a collision were 4.2 decades off, too high in 8, which misses, and is no better than guessing one value for all (rev-vdW-DF2 was 4.0 decades off, too high in 8, and misses). About half of those references are our estimates from the dose that saturates a face, whereas the calculation is for its best site. The 12 chances that H₂ or CH₄ reacts at a collision with a metal were 1.6 decades off, too high in 12, which passes (rev-vdW-DF2 was 1.0 decades off, too high in 10, and passes). The 43 full layers' densities were 27% off, which misses. On metals the outcome was right for 42 of 43 molecules that react on heating, and 18 of 27 that leave whole, which misses. Another 5 of its slowest cases hadn't ended. No rate was checked for a precursor of Mo, Ru or Hf, on a native oxide, or for any precursor on a layer. On the cobalt oxide, rev-vdW-DF2 and optB88-vdW nearly close the slab's gap (to 0.1 and 0.2 eV, against 0.9 in r²SCAN+rVV10 and 2.6 in HSE06-D3(BJ)), so their values there deserve less trust. For two layers' loss by heat they put the products 0.4 to 1.1 eV (18 to 36%) below r²SCAN+rVV10's, where HSE06-D3(BJ) put them 0.3 eV above. The SiOCH slab may not be in its lowest form. ", "definitions": "Energies are electronic ones, in eV, with no zero-point term. A binding energy, a top and a reaction energy count from the surface and the molecule apart, and are negative where they lie lower. A reaction's top is its highest saddle, or what stands in for one, and its products may lie higher still. Its barrier is that top above the whole molecule's bound state, as it's given. No barrier was searched between that state and the gas or a path's start, so the desorption barrier is taken as the binding's size. A reaction's values are those of the site where its path was followed, and its product may lie lower at another. A table of the fastest reaction's rates takes each method's own fastest at each temperature. But on a layer each reaction's way in from the gas was followed too, and gives the top where it's the harder step. A layer's loss counts from the intact layer, with any co-reactant apart. It's that of one of the better-held molecules, so a weaker one may go sooner, and the last ones later. A method that has no value for it is given r²SCAN+rVV10's in the fates. Those and the uptakes are a freshly dosed layer's, before any co-reactant. A star marks what is bound to the surface, and ·H a molecule or ligand that has taken up a hydrogen.", "rates": {"about": "Rates are by transition-state theory, from each named method's energies on r²SCAN+rVV10's structures, with a value for each temperature. The spread is the range of the methods' logarithms. rev-vdW-DF2 and optB88-vdW are close kin, so their agreement shows little. Gases are ideal, with their translation, rigid rotation, symmetry number and spin. Calculated vibrations are r²SCAN+rVV10's harmonic ones, of the whole molecule and of the surface's light atoms that it engages. A small imaginary one counts as real, and any under 50 cm⁻¹ is raised to that. Estimated vibrations come from a rule of ours, which turns a gas's rigid motions into soft vibrations and is fitted to calculated ones, so their prefactors are only typical ones. On 919 calculated states, most of them outside that fit, it misses the free energy's thermal part by 12% on average (about 13-fold in a rate at 280 °C), and by far more with bulky ligands, so it's shifted to match a like calculated state where there is one. For a bulky precursor that is bonded or reacting on an insulator's layer, that shift instead comes from fits of ours to how tightly its structure is held, made on about 4,000 calculated states. With each face left out in turn, they miss those states' thermal part by 5% on average (about threefold in a rate at 250 °C). They're less sure in the most crowded states, and at a top that is no saddle. Every site is taken to cover 0.2 nm², to match the calculated one, to ignore its neighbours and to trap each molecule that strikes it while it's empty. Desorption follows from that by detailed balance. “At once” marks a constant over kT/h, about 10¹³ s⁻¹, where this theory fails and no spread is given. A reaction's rate is how fast an unreacted site is converted for good, if that were its only reaction. A product can fall back until its by-product leaves, or until a further step uses it up, which is assumed to take a second. Only the time that a site spends unreacted is counted, so a rate can exceed that step's. A layer's group that leaves as a molecule counts as lost only once it's in the gas. The rate includes the wait for a molecule, so it can't exceed the collisions, and methods that all reach that limit may still differ on the barrier. Tunnelling, other conformers and a weakly bound molecule's free gliding are left out, so the spread isn't the whole error. These are single steps on an ideal face, and not rates of growth.", "celsius": [150, 250, 350], "pressures_Pa": {"precursor": 10, "inhibitor": 100, "co-reactant": 100}}, "surfaces": {"oxidised Co": {"is": "wurtzite CoO(0001) with 5.7 bridging OH per nm² (a model of cobalt's native oxide)", "note": "A real native oxide is disordered, has the metal beneath it, and is closer to Co(OH)₂ and rock-salt CoO, whose Co has six bonds. Wurtzite stands in for those because a rock-salt slab had several orbital states within about 0.1 eV, between which repeated runs differed. No Hubbard U is applied to Co.", "slab's_band_edges_from_the_vacuum_eV": {"r²SCAN+rVV10": {"highest_filled": -4.19, "lowest_empty": -3.25}, "HSE06-D3(BJ)": {"highest_filled": -5.26, "lowest_empty": -2.65}}}, "SiOCH": {"is": "methylated amorphous SiO₂ (a model of SiOCH), with 2.8 Si–CH₃ and 1.4 OH per nm²", "note": "This is one patch of 1.5 nm² of one glass, whose sites differ from each other and from other patches'. It has strained small rings, and hollows about 5 Å deep. Its methyls are all on top, where a real low-k film also has them inside, and often pores.", "slab's_band_edges_from_the_vacuum_eV": {"r²SCAN+rVV10": {"highest_filled": -7.73, "lowest_empty": -1.43}, "HSE06-D3(BJ)": {"highest_filled": -8.57, "lowest_empty": -1.24}}}}, "precursor_on_the_clean_surfaces": {"SiOCH": {"cell": "1.45 nm², 109 atoms before the gas, 1×1 k-points and 540 eV", "whole_molecule": {"held_by": "no bond or hydrogen bond, going by distances", "shortest_distances_Å": {"its C to the face's H": 2.1}, "bader_charge_of_the_bound_molecule_e": 0.03, "binding_energy_eV": {"r²SCAN+rVV10": -0.84, "rev-vdW-DF2": -0.77, "optB88-vdW": -1.1, "HSE06-D3(BJ)": -0.97, "ωB97M-V": -0.9, "spread": "0.33 eV (39%)"}, "vibrations": "calculated", "desorption": {"log10_prefactor_per_second_at_250_C": 17.3, "log10_rate_constant_per_second": {"r²SCAN+rVV10": [8.6, 10.3, 11.4], "rev-vdW-DF2": [9.3, 10.9, 11.9], "optB88-vdW": [5.5, 7.8, 9.3], "HSE06-D3(BJ)": [7.0, 9.0, 10.3], "ωB97M-V": [7.8, 9.6, 10.8], "spread": [3.8, 3.1, 2.6]}}}, "fastest_reaction_by_r²SCAN+rVV10_at_250_C": {"equation": "O–H* + Ru(EtCp)₂ → O–Ru(EtCp)* + EtCpH", "doubts": ["Some of these results are doubtful; see the notes after them."], "sort": "exchange of its EtCp with the face's O–H", "lengths_at_its_top_Å": {"O–H, parting": 1.24, "H–C, forming": 1.35, "Ru–O, forming": 2.17}, "barrier_eV": {"r²SCAN+rVV10": 2.02, "rev-vdW-DF2": 1.98, "optB88-vdW": 1.91, "HSE06-D3(BJ)": 2.21, "ωB97M-V": 2.35, "spread": "0.44 eV (22%)"}, "top_eV": {"r²SCAN+rVV10": 1.18, "rev-vdW-DF2": 1.2, "optB88-vdW": 0.81, "HSE06-D3(BJ)": 1.24, "ωB97M-V": 1.44, "spread": "0.63 eV (53%)"}, "reaction_energy_with_the_by_product_in_the_gas_eV": {"r²SCAN+rVV10": 1.98, "rev-vdW-DF2": 1.89, "optB88-vdW": 1.57, "HSE06-D3(BJ)": 1.96, "ωB97M-V": 2.02, "spread": "0.45 eV (23%)"}, "desorption_barrier_of_the_by_product_eV": {"r²SCAN+rVV10": 1.73, "rev-vdW-DF2": 1.62, "optB88-vdW": 1.71, "HSE06-D3(BJ)": 1.57, "ωB97M-V": 1.57, "spread": "0.16 eV (9%)"}, "vibrations": "calculated", "log10_prefactor_per_second_at_250_C": 12.2, "notes_on_the_results": {"doubts": ["A stretch of its way has no located saddle, and a higher one may lie there."]}}}}, "inhibitor_on_the_clean_surfaces": {"oxidised Co": {"cell": "1.40 nm², 120 atoms before the gas, 1×1 k-points and 540 eV", "doubts": ["Some of these results are doubtful; see the notes after them."], "whole_molecule": {"held_by": "1 bond between its N and the face's Co and 2 hydrogen bonds between its H and the face's O", "shortest_distances_Å": {"its N to the face's Co": 2.07, "its H to the face's O": 1.69}, "its_most_stretched_bond": "N–H, by 4%", "bader_charge_of_the_bound_molecule_e": 0.07, "binding_energy_eV": {"r²SCAN+rVV10": -1.47, "rev-vdW-DF2": -1.43, "optB88-vdW": -1.58, "HSE06-D3(BJ)": -1.49, "spread": "0.15 eV (10%)"}, "vibrations": "calculated", "desorption": {"log10_prefactor_per_second_at_250_C": 18.0, "log10_rate_constant_per_second": {"r²SCAN+rVV10": [1.6, 4.8, 6.9], "rev-vdW-DF2": [2.1, 5.2, 7.2], "optB88-vdW": [0.3, 3.7, 6.0], "HSE06-D3(BJ)": [1.4, 4.6, 6.7], "spread": [1.8, 1.5, 1.2]}}}, "fastest_reaction_by_r²SCAN+rVV10_at_250_C": {"equation": "OH* + aniline → NHPh* + H₂O", "sort": "condensation of its N–H with the face's O–H group", "lengths_at_its_top_Å": {"N–H, parting": 1.44, "H–O, forming": 1.11, "Co–N, forming": 2.0}, "barrier_eV": {"r²SCAN+rVV10": 0.69, "rev-vdW-DF2": 0.7, "optB88-vdW": 0.74, "HSE06-D3(BJ)": 0.65, "spread": "0.09 eV (13%)"}, "top_eV": {"r²SCAN+rVV10": -0.79, "rev-vdW-DF2": -0.73, "optB88-vdW": -0.84, "HSE06-D3(BJ)": -0.84, "spread": "0.11 eV (14%)"}, "desorption_barrier_of_the_by_product_eV": {"r²SCAN+rVV10": 0.88, "rev-vdW-DF2": 0.74, "optB88-vdW": 0.77, "HSE06-D3(BJ)": 0.95, "spread": "0.21 eV (24%)"}, "vibrations": "calculated", "log10_prefactor_per_second_at_250_C": 12.7}, "log10_rate_of_the_fastest_reaction_per_site_per_second": {"r²SCAN+rVV10": [-0.6, 2.6, 3.3], "rev-vdW-DF2": [1.1, 3.8, 4.1], "optB88-vdW": [0.1, 3.3, 4.6], "HSE06-D3(BJ)": [-1.0, 2.3, 3.2], "spread": [2.1, 1.5, 1.4]}, "other_reactions": [{"equation": "aniline → NHPh* + H*, by N–H scission", "r²SCAN+rVV10": {"top_eV": -0.53}, "notes_on_the_results": {"doubts": ["At 250 °C its product mostly falls back.", "A path with a saddle 0.27 eV lower was passed over, for its poorer product or its other stages."]}}], "notes_on_the_results": {"doubts": ["The face has rearranged under the bound molecule, in that 1 of its Co–O bonds parted. The binding includes that, and no barrier to it was searched for."]}}, "SiOCH": {"cell": "1.45 nm², 109 atoms before the gas, 1×1 k-points and 540 eV", "whole_molecule": {"held_by": "1 hydrogen bond between its N and the face's H and 1 hydrogen bond between its H and the face's O", "shortest_distances_Å": {"its N to the face's H": 1.87, "its H to the face's O": 2.24}, "bader_charge_of_the_bound_molecule_e": 0.06, "binding_energy_eV": {"r²SCAN+rVV10": -0.93, "rev-vdW-DF2": -0.91, "optB88-vdW": -1.13, "HSE06-D3(BJ)": -1.05, "ωB97M-V": -0.98, "spread": "0.22 eV (24%)"}, "vibrations": "calculated", "desorption": {"log10_prefactor_per_second_at_250_C": 17.6, "log10_rate_constant_per_second": {"r²SCAN+rVV10": [7.8, 9.7, 10.9], "rev-vdW-DF2": [8.1, 9.9, 11.1], "optB88-vdW": [5.4, 7.8, 9.3], "HSE06-D3(BJ)": [6.3, 8.5, 9.9], "ωB97M-V": [7.2, 9.2, 10.5], "spread": [2.7, 2.1, 1.8]}}}, "fastest_reaction_by_r²SCAN+rVV10_at_250_C": {"equation": "aniline → NHPh* + H*, by N–H scission, opening one of the face's Si–O bonds", "doubts": ["Some of these results are doubtful; see the notes after them."], "sort": "scission of its N–H bond", "lengths_at_its_top_Å": {"N–H, parting": 1.48, "O–Si, parting": 1.95, "H–O, forming": 1.08, "N–Si, forming": 1.84}, "bader_charge_of_the_gas's_atoms_at_its_end_e": -0.11, "barrier_eV": {"r²SCAN+rVV10": 1.51, "rev-vdW-DF2": 1.56, "optB88-vdW": 1.6, "HSE06-D3(BJ)": 1.48, "ωB97M-V": 1.52, "spread": "0.12 eV (8%)"}, "top_eV": {"r²SCAN+rVV10": 0.58, "rev-vdW-DF2": 0.65, "optB88-vdW": 0.48, "HSE06-D3(BJ)": 0.43, "ωB97M-V": 0.53, "spread": "0.22 eV (38%)"}, "vibrations": "calculated", "log10_prefactor_per_second_at_250_C": 12.2, "notes_on_the_results": {"doubts": ["By r²SCAN+rVV10 at 250 °C its product mostly falls back, so its rate rests on the assumed further step, and would be higher if that is quicker."]}}, "log10_rate_of_the_fastest_reaction_per_site_per_second": {"r²SCAN+rVV10": [-7.3, -8.1, -7.2], "rev-vdW-DF2": [-9.6, -8.7, -7.4], "optB88-vdW": [-7.5, -7.0, -5.9], "HSE06-D3(BJ)": [-6.1, -7.3, -6.7], "ωB97M-V": [-6.7, -7.5, -7.1], "spread": [3.5, 1.7, 1.5]}, "other_reactions": [{"equation": "OH* + aniline → NHPh* + H₂O", "r²SCAN+rVV10": {"top_eV": 0.83}}]}}, "inhibitor_layers": {"oxidised Co": {"form": "a layer of C₆H₆N from aniline, held by N–Co bonds, in place of some of the face's OH (aniline + OH* → C₆H₆N* + H₂O)", "doubts": ["Some of these results are doubtful; see the notes after them."], "molecules_in_the_cell": 5, "molecules_per_nm2": 3.6, "height_Å": 4.3, "bonds_to_the_face": {"N–Co": {"for_each_molecule": 1.4, "mean_Å": 2.02}, "C–Co": {"for_each_molecule": 0.4, "mean_Å": 2.29}}, "share_of_the_face_hidden_from_above": 0.86, "widest_opening_from_above_Å": 2.7, "widest_opening_with_one_missing_Å": 2.8, "face's_protons_left_in_the_cell": {"O–H": 3}, "energy_of_adding_the_first_eV": {"r²SCAN+rVV10": -0.07, "rev-vdW-DF2": -0.12, "optB88-vdW": -0.2, "HSE06-D3(BJ)": -0.02, "spread": "0.18 eV"}, "loss_by_heat": {"equation": "C₆H₆N* + H* → aniline", "top_eV": {"r²SCAN+rVV10": 0.87, "rev-vdW-DF2": 0.74, "optB88-vdW": 0.79, "HSE06-D3(BJ)": 0.9, "spread": "0.16 eV (18%)"}, "note": "In r²SCAN+rVV10 its top is crossed far faster than this, and the rate is set by the escape of what leaves.", "reaction_energy_with_the_by_product_adsorbed_eV": {"r²SCAN+rVV10": 0.59, "rev-vdW-DF2": 0.33, "optB88-vdW": 0.37, "HSE06-D3(BJ)": 0.74, "spread": "0.41 eV (69%)"}, "reaction_energy_with_the_by_product_in_the_gas_eV": {"r²SCAN+rVV10": 1.97, "rev-vdW-DF2": 1.27, "optB88-vdW": 1.61, "HSE06-D3(BJ)": 2.31, "spread": "1.04 eV (53%)"}, "vibrations": "calculated", "log10_rate_per_molecule_per_second": {"r²SCAN+rVV10": [-4.8, -0.4, 2.5], "rev-vdW-DF2": [3.5, 6.0, 7.3], "optB88-vdW": [-0.5, 3.0, 5.4], "HSE06-D3(BJ)": [-8.9, -3.7, -0.3], "spread": [12.4, 9.7, 7.6]}, "notes_on_the_results": {"doubts": ["A path with a saddle 0.17 eV lower was passed over, for its poorer product or its other stages."]}}, "loss_by_H₂": {"equation": "C₆H₆N* + H₂ → aniline + H*", "doubts": ["Some of these results are doubtful; see the notes after them."], "top_eV": {"r²SCAN+rVV10": 0.41, "rev-vdW-DF2": 0.37, "optB88-vdW": 0.39, "HSE06-D3(BJ)": 0.41, "spread": "0.04 eV (10%)"}, "reaction_energy_with_the_by_product_in_the_gas_eV": {"r²SCAN+rVV10": 1.06, "rev-vdW-DF2": 0.55, "optB88-vdW": 0.85, "HSE06-D3(BJ)": 1.07, "spread": "0.52 eV (49%)"}, "vibrations": "calculated", "log10_rate_per_molecule_per_second": {"r²SCAN+rVV10": [-4.5, -2.0, -0.5], "rev-vdW-DF2": [-1.3, -0.3, 0.3], "optB88-vdW": [-2.2, -0.6, 0.1], "HSE06-D3(BJ)": [-4.6, -2.1, -0.5], "spread": [3.3, 1.8, 0.8]}, "notes_on_the_results": {"doubts": ["Bonds changed as its surface was relaxed, so that may differ from its description.", "This is of H₂'s binding. The face has rearranged under the bound molecule, in that 1 of its Co–C bonds parted. The binding includes that, and no barrier to it was searched for."]}}, "notes_on_the_results": {"doubts": ["The layer with a hole lies 0.4 eV above the best packing of as many molecules, and one of its face's atoms is 2.8 Å from its place on the clean face. So the hole may be more reactive than a site that was never filled."]}}, "SiOCH": {"form": "a layer of C₆H₆N and H from aniline, held by N–Si bonds, in which each molecule has opened one of the face's own bonds (aniline → C₆H₆N* + H*)", "doubts": ["Some of these results are doubtful; see the notes after them."], "height_Å": 5.3, "bonds_to_the_face": {"N–Si": {"for_each_molecule": 1.0, "mean_Å": 1.73}}, "hydrogen_bonds": {"the face's O–H to its N": {"for_each_molecule": 0.2, "mean_Å": 1.81}}, "share_of_the_face_hidden_from_above": 0.88, "widest_opening_from_above_Å": 2.2, "widest_opening_with_one_missing_Å": 3.1, "face's_protons_left_in_the_cell": {"O–H": 8}, "energy_of_adding_the_first_eV": {"r²SCAN+rVV10": -0.95, "rev-vdW-DF2": -0.88, "optB88-vdW": -1.04, "HSE06-D3(BJ)": -1.04, "ωB97M-V": -0.98, "spread": "0.16 eV (17%)"}, "notes_on_the_results": {"doubts": ["By r²SCAN+rVV10 this form wouldn't be taken up in 100 s at 100 Pa and then stay for a second, between 100 and 300 °C, so the layer may not form.", "Its first molecule's energy is -0.95 eV in r²SCAN+rVV10, where the separate calculation of its reactions on the clean face gave -0.54, at another site or in another pose or cell.", "The layer with a hole lies 0.5 eV above the best packing of as many molecules, and one of its face's atoms is 3.3 Å from its place on the clean face. So the hole may be more reactive than a site that was never filled."]}}}, "precursor_on_a_full_layer": {"oxidised Co": {"note": "These take the layer as given, though r²SCAN+rVV10 doesn't show it to stay at 350 °C.", "cell": "1.40 nm², with 175 atoms in the slab and its layer, 1×1 k-points and a cutoff of 540 eV", "not_searched": ["The clean face's reaction Ru(EtCp)₂ → Ru(EtCp)* + EtCp* wasn't searched here."], "whole_molecule": {"held_by": "no bond or hydrogen bond, going by distances", "shortest_distances_Å": {"its H to an inhibitor's H": 2.22}, "height_of_its_Ru_above_the_undisturbed_layer's_highest_heavy_atom_Å": 1.6, "bader_charge_of_the_bound_molecule_e": -0.01, "binding_energy_eV": {"r²SCAN+rVV10": -0.76, "rev-vdW-DF2": -0.61, "optB88-vdW": -0.96, "HSE06-D3(BJ)": -0.86, "spread": "0.35 eV (46%)"}, "vibrations": "estimated", "desorption": {"log10_prefactor_per_second_at_250_C": 18.2, "log10_rate_constant_per_second": {"r²SCAN+rVV10": [10.5, 12.0, 13.0], "rev-vdW-DF2": [12.3, "at once", "at once"], "optB88-vdW": [8.1, 10.0, 11.3], "HSE06-D3(BJ)": [9.3, 11.1, 12.2], "spread": [4.2, null, null]}}}, "fastest_reaction_by_r²SCAN+rVV10_at_250_C": {"equation": "Ru(EtCp)₂ → C₁₄H₁₇Ru* + H*, by C–H scission", "doubts": ["Some of these results are doubtful; see the notes after them."], "sort": "scission of one of its C–H bonds", "lengths_at_its_top_Å": {"C–H, parting": 1.52, "H–O, forming": 1.15, "C–Co, forming": 2.18}, "barrier_eV": {"r²SCAN+rVV10": 1.7, "rev-vdW-DF2": 1.68, "optB88-vdW": 1.73, "HSE06-D3(BJ)": 1.87, "spread": "0.19 eV (11%)"}, "reaction_energy_eV": {"r²SCAN+rVV10": 0.49, "rev-vdW-DF2": 0.42, "optB88-vdW": 0.09, "HSE06-D3(BJ)": 0.46, "spread": "0.40 eV (82%)"}, "vibrations": "estimated", "log10_prefactor_per_second_at_250_C": 12.3, "notes_on_the_results": {"doubts": ["By r²SCAN+rVV10 at 250 °C its product mostly falls back, so its rate rests on the assumed further step, and would be higher if that is quicker.", "Its saddle wasn't followed down to the reactants and the products.", "Other bonds changed too, or an inhibitor was pushed up, and the energies include that."]}}, "log10_rate_of_the_fastest_reaction_per_site_per_second": {"r²SCAN+rVV10": [-21.6, -20.4, -19.4], "rev-vdW-DF2": [-20.8, -19.6, -18.9], "optB88-vdW": [-16.8, -16.5, -16.2], "HSE06-D3(BJ)": [-21.2, -20.0, -19.1], "spread": [4.8, 3.9, 3.2]}, "other_reactions": [{"equation": "O–H* + Ru(EtCp)₂ → O–Ru(EtCp)* + EtCpH", "doubts": ["Its way in between the inhibitors wasn't followed all the way from the gas, and may have a higher point.", "Some of these results are doubtful; see the notes after them."], "r²SCAN+rVV10": {"reaction_energy_with_the_by_product_in_the_gas_eV": 1.42}, "notes_on_the_results": {"doubts": ["Its saddle wasn't followed down to the reactants and the products.", "The search moved inhibitors by up to 2.2 Å across the face, and the energies include that. No barrier to those moves was calculated, so the layer may block more than this shows.", "Other bonds changed too, or an inhibitor was pushed up, and the energies include that."]}}]}, "SiOCH": "It wasn't calculated, since this layer isn't shown to stay at any of these temperatures, by any of the methods."}, "precursor_on_a_layer_with_one_molecule_missing": {"oxidised Co": {"note": "These take the layer as given, though r²SCAN+rVV10 doesn't show it to stay at 350 °C.", "cell": "1.40 nm², with 164 atoms in the slab and its layer, 1×1 k-points and a cutoff of 540 eV", "doubts": ["Some of these results are doubtful; see the notes after them."], "not_searched": ["The clean face's reaction Ru(EtCp)₂ → Ru(EtCp)* + EtCp* wasn't searched here."], "whole_molecule": {"held_by": "no bond or hydrogen bond, going by distances", "shortest_distances_Å": {"its Ru to the face's H": 2.8}, "height_of_its_Ru_above_the_undisturbed_layer's_highest_heavy_atom_Å": -0.5, "bader_charge_of_the_bound_molecule_e": -0.01, "binding_energy_eV": {"r²SCAN+rVV10": -1.09, "rev-vdW-DF2": -1.0, "optB88-vdW": -1.37, "HSE06-D3(BJ)": -1.11, "spread": "0.37 eV (34%)"}, "vibrations": "estimated", "desorption": {"log10_prefactor_per_second_at_250_C": 18.2, "log10_rate_constant_per_second": {"r²SCAN+rVV10": [6.6, 8.8, 10.3], "rev-vdW-DF2": [7.6, 9.7, 11.0], "optB88-vdW": [3.2, 6.1, 8.0], "HSE06-D3(BJ)": [6.3, 8.6, 10.2], "spread": [4.4, 3.6, 3.0]}}}, "fastest_reaction_by_r²SCAN+rVV10_at_250_C": {"equation": "Ru(EtCp)₂ → C₁₄H₁₇Ru* + H*, by C–H scission, and then H₂O leaves to the gas", "doubts": ["Some of these results are doubtful; see the notes after them."], "sort": "scission of one of its C–H bonds", "lengths_at_its_top_Å": {"C–H, parting": 1.45, "H–O, forming": 1.21, "C–Co, forming": 2.17}, "barrier_eV": {"r²SCAN+rVV10": 1.95, "rev-vdW-DF2": 2.05, "optB88-vdW": 2.05, "HSE06-D3(BJ)": 1.98, "spread": "0.10 eV (5%)"}, "top_eV": {"r²SCAN+rVV10": 0.86, "rev-vdW-DF2": 1.05, "optB88-vdW": 0.67, "HSE06-D3(BJ)": 0.87, "spread": "0.38 eV (44%)"}, "reaction_energy_with_the_by_product_in_the_gas_eV": {"r²SCAN+rVV10": 1.99, "rev-vdW-DF2": 1.73, "optB88-vdW": 1.46, "HSE06-D3(BJ)": 1.8, "spread": "0.53 eV (27%)"}, "desorption_barrier_of_the_by_product_eV": {"r²SCAN+rVV10": 1.39, "rev-vdW-DF2": 1.01, "optB88-vdW": 1.11, "HSE06-D3(BJ)": 1.32, "spread": "0.38 eV (27%)"}, "vibrations": "calculated and estimated", "log10_prefactor_per_second_at_250_C": 12.4, "notes_on_the_results": {"doubts": ["Its saddle wasn't followed down to the reactants and the products.", "The search met a form of the layer that lies 0.30 eV below the one that it was given, and its energies count from that.", "The search moved inhibitors by up to 2.2 Å across the face, and the energies include that. No barrier to those moves was calculated, so the layer may block more than this shows.", "Other bonds changed too, or an inhibitor was pushed up, and the energies include that."]}}, "log10_rate_of_the_fastest_reaction_per_site_per_second": {"r²SCAN+rVV10": [-21.1, -16.6, -13.6], "rev-vdW-DF2": [-18.0, -14.1, -11.5], "optB88-vdW": [-15.8, -11.6, -9.4], "HSE06-D3(BJ)": [-18.8, -14.8, -12.1], "spread": [5.3, 5.0, 4.2]}, "other_reactions": [{"equation": "O–H* + Ru(EtCp)₂ → O–Ru(EtCp)* + EtCpH", "doubts": ["Some of these results are doubtful; see the notes after them."], "r²SCAN+rVV10": {"top_eV": 2.29, "reaction_energy_with_the_by_product_in_the_gas_eV": 1.68}, "notes_on_the_results": {"doubts": ["The search met a form of the layer that lies 0.17 eV below the one that it was given, and its energies count from that.", "Other bonds changed too, or an inhibitor was pushed up, and the energies include that."]}}], "notes_on_the_results": {"doubts": ["The search met a form of the layer that lies 0.17 eV below the one that it was given, and its energies count from that.", "Other bonds changed too, or an inhibitor was pushed up, and the energies include that."]}}, "SiOCH": "It wasn't calculated, since this layer isn't shown to stay at any of these temperatures, by any of the methods."}, "comparison": {"about": "These are calculated steps on ideal slabs, and no forecast of whether or where a film grows, even where the methods agree. A rule that we built on such steps called 22 of 50 published cases of selective deposition rightly (44%), where always saying “no selectivity” gets 25. What follows comes from the same states as the rates above. The precursor's uptake is how often an empty site gains it for at least a second. Where the bound molecule stays that long, every collision is assumed to count, less any that a calculated saddle before that state turns back. Otherwise it's the collisions times the chance of its likeliest reaction that leaves its central atom there. It has a range where a product can fall back or carry that atom off, or where the whole molecule, if it ignored its neighbours, would fill most sites but leaves within a second, as the further step that uses that state up takes a second or no time. Where r²SCAN+rVV10 has a by-product leave within that second, its calculated exit is the further step, and gives no range. By our own criterion the inhibitor stays where a lone molecule takes the layer's form within 100 s at 100 Pa, and then can't return to the gas within a second. A form that loses an H to a metal, or an acidic one to a bare metallic nitride's N or a metal's adsorbed O (whose hop to the metal is assumed), stays instead unless it's over 0.2 eV uphill in free energy, with that H adsorbed or gone as H₂ at 0.1 Pa, and always where we lack the H's energy. The layer is then taken to be complete, unless heat removes one of its molecules, or takes one over the top of a scission on a metal (other than a β hydrogen's), within a second, which may only thin it, and the precursor then has no rate. Nor has it where a form that wouldn't last crosses such a top, or loses one of two fragments other than H, sooner than it returns to the gas. Otherwise, where no form stays the surface is taken to be clean, though a few molecules may still break there, and where only another form does, whose layer wasn't calculated, the precursor has no rate. A layer is full by our own cut-off on what a further molecule gains, and a missing molecule's site is as it was before the inhibitor came. Further bonds, cross-links and reactions of a molecule's leftover ligands are left out, and only a few sorts of loss were searched. A form that has given off a by-product is assumed not to return, though on a hydroxylated oxide it might, by taking a neighbouring OH's proton.", "the_inhibitor's_fate": {"oxidised Co": {"r²SCAN+rVV10": ["stays", "stays", "thins or decomposes"], "rev-vdW-DF2": ["thins or decomposes", "thins or decomposes", "thins or decomposes"], "optB88-vdW": ["stays", "thins or decomposes", "thins or decomposes"], "HSE06-D3(BJ)": ["stays", "stays", "stays"]}, "SiOCH": {"r²SCAN+rVV10": ["doesn't stay by the paths that were found", "doesn't stay by the paths that were found", "doesn't stay"], "rev-vdW-DF2": ["doesn't stay by the paths that were found", "doesn't stay by the paths that were found", "doesn't stay"], "optB88-vdW": ["doesn't stay by the paths that were found", "doesn't stay by the paths that were found", "doesn't stay"], "HSE06-D3(BJ)": ["doesn't stay by the paths that were found", "doesn't stay by the paths that were found", "doesn't stay"], "ωB97M-V": ["doesn't stay by the paths that were found", "doesn't stay by the paths that were found", "doesn't stay"]}}, "log10_of_the_precursor's_uptake_on_oxidised Co_over_that_on_SiOCH": {"without the inhibitor": {"r²SCAN+rVV10": ["11.7 to 15.6", 12.4, 9.8], "rev-vdW-DF2": ["13.1 to 16.1", 12.7], "optB88-vdW": ["9.9 to 13.6", 10.9, 8.9], "HSE06-D3(BJ)": ["12.6 to 15.9", 12.1, 9.5]}}, "at_250_C": {"the inhibitor": "By r²SCAN+rVV10, on oxidised Co the inhibitor stays, and on SiOCH it doesn't stay by the paths that were found. On oxidised Co heat removes a better-held molecule of the layer in very roughly 10^0 s (C₆H₆N* + H* → aniline, +2.0 eV). What that leaves can differ from the calculated gap. On oxidised Co H₂ removes a better-held molecule of the layer in very roughly 10^2 s (C₆H₆N* + H₂ → aniline + H*, +1.1 eV). What that leaves can differ from the calculated gap. By rev-vdW-DF2 and optB88-vdW, on oxidised Co it thins or decomposes.", "without the inhibitor": "By r²SCAN+rVV10, on oxidised Co the precursor is taken up by reacting (Ru(EtCp)₂ → C₁₄H₁₇Ru* + H*, by C–H scission, and then H₂O leaves to the gas, taking the face's OH with it (one of its paths)), at about 10^-2 s⁻¹. On oxidised Co part of that reaction's way has no calculated top, so the rate may be too high. On SiOCH the precursor is taken up by reacting (O–H* + Ru(EtCp)₂ → O–Ru(EtCp)* + EtCpH), at under 10^-10 s⁻¹. On SiOCH part of that reaction's way has no calculated top, so the rate may be too high. Its calculated uptake is at least tenfold faster on oxidised Co by all 4 methods."}}, "run_times": {"about": "Measured hours of all the calculations that this pair draws on, most of which other records share. A card is a GPU.", "programs": ["dft", "dft", "PET-MAD-S 1.6.0", "PET-OMat-S 1.0.0", "simple-dftd3 1.7"], "r²SCAN+rVV10": {"core_hours": 2321.9, "card_hours": 4.9}, "rev-vdW-DF2": {"core_hours": 109.73}, "optB88-vdW": {"core_hours": 136.6}, "HSE06-D3(BJ)": {"core_hours": 556.77, "card_hours": 0.84}, "ωB97M-V": {"core_hours": 0.56, "card_hours": 0.22}, "searches, and other runs": {"core_hours": 738.49, "card_hours": 0.45}}}